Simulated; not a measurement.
{"formula": "ScVCu4Al2", "space_group": "I4_1/amd", "property": "magnetic ground state among collinear orders", "method": {"name": "r²SCAN", "program": "dft", "known_error": "On metals of V to Ni other than oxides and halides in our tests, it told rightly whether a magnet has a net moment or is an antiferromagnet in 82 of 96, made strong magnets' net moments 14% too large on average, and gave moments to 13 of 22 that have no magnetic order. Its competing phases and elements may have used any of our builds. Put on one zero, their energies agreed within 0.13 meV per atom in nine of ten, but about one magnetic run in fifty ended in another state."}, "notes": ["The moments are spins alone, and a site's is that within a sphere whose radius is about 0.4 of its atom's shortest bond.", "Plain r²SCAN's moments in the antiferromagnetic metals that we tested were about right where the measured ones are large, but 1 to 2 μB too high where those are about 2 μB or less. Plain r²SCAN also gives moments, small or large, to many metals that have no magnetic order."], "caution": "Some of these results are doubtful; see the notes after them.", "values": {"magnetic_order": "antiferromagnetic", "kind_of_order_is_decided_in_this_method": true, "net_moment_μB_per_formula_unit": 0.0, "site_moments_μB": {"V": [1.74, -1.74]}, "list_of_orders": [{"order": "the ground state's order (spins opposed in half of the V–V pairs at 4.27 Å and all at 6.03 Å)", "energy_meV_per_magnetic_atom": -8.5}, {"order": "parallel spins", "energy_meV_per_magnetic_atom": 0}, {"order": "spins opposed in 1/4 of the V–V pairs at 4.27 Å and half at 6.03 Å", "energy_meV_per_magnetic_atom": 10.1}, {"order": "spins opposed in 3/4 of the V–V pairs at 4.27 Å and half at 6.03 Å", "energy_meV_per_magnetic_atom": 33}, {"order": "spins opposed in all of the V–V pairs at 4.27 Å and none at 6.03 Å", "energy_meV_per_magnetic_atom": 77}]}, "structure": {"origin_choice": 2, "cell": {"a": 6.031, "c": 12.117}, "sites": [["Sc", "4a", 0, 0.75, 0.125], ["V", "4b", 0, 0.25, 0.375], ["Cu", "16f", 0.2635, 0, 0], ["Al", "8e", 0, 0.25, 0.1227]], "relaxed_in": "r²SCAN", "starting_structure": "a calculated one from the Open Quantum Materials Database"}, "ground_state": {"method": "r²SCAN", "program": "dft", "energy_above_hull_meV_per_atom": 73}, "notes_on_the_results": {"notes": ["By their coarse meshes of k-points, the list's energies can be several meV off.", "Spins are opposed in half of the V–V pairs at 4.27 Å and in all at 6.03 Å. The spins form (110) layers 2.1 Å apart, two up and two down.", "This is the lowest state found from seven collinear starts. The list's distances and energies, per V, are from rougher runs with fewer k-points, on the structure relaxed from parallel spins. With the two compared states relaxed and with the full k-points, this state lies 11.1 meV per V below parallel spins. The list leaves out further states, from +47 up.", "In its magnetic order, a distortion strains the crystal by up to 0.2% and shifts atoms by up to 0.03 Å, which is averaged out in the structure that is given."]}}